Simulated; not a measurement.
{"formula": "PtSi", "space_group": "I4/mcm", "property": "phonon-limited electrical resistivity", "method": {"name": "Harmonic phonons and their coupling to the electrons by linear response in r²SCAN, without spin–orbit coupling, and then the Boltzmann equation, whose result our own script scales to the converged plasma energy", "program": "dft", "known_error": "In our tests it gave 0.35 to 1.6 times the measured resistivities of 37 compounds, and typically 0.85 times."}, "notes": ["The mesh of phonons stands for a supercell 14 Å wide. The electrons' smearing of 0.4 eV, with which the phonons were calculated, can hide a weak charge-density wave. For the sums over the Fermi surface, the phonons and their coupling were interpolated onto a much denser mesh.", "The resistivity that is given without an axis is the inverse of the conductivity's mean over directions, the mean free path is a mean too, and the plasma energy a root mean square.", "Spin–orbit coupling is left out, which may matter with Pt.", "In our tests on 20 superconductors, λ in r²SCAN was typically 1.5 times the value inferred from experiment."], "caution": "Some of these results are doubtful; see the notes after them.", "structure": {"cell": {"a": 8.234, "c": 4.628}, "sites": [["Pt", "8h", 0.1756, 0.6756, 0], ["Si", "8h", 0.3866, 0.8866, 0]], "relaxed_in": "r²SCAN", "starting_structure": "a calculated one from the Alexandria database"}, "values": {"resistivity_300K_microohm_cm": 20, "resistivity_by_axis_300K_microohm_cm": {"a": 30, "c": 12}, "resistivity_rise_300K_percent_per_K": 0.38, "resistivity_77K_microohm_cm": 3.4, "resistivity_of_8nm_wire_along_best_of_three_axes_300K_microohm_cm": 34, "current_weighted_mean_free_path_300K_nm": 19, "drude_lifetime_300K_fs": 24, "electronic_thermal_conductivity_by_wiedemann_franz_300K_W_per_m_K": 37, "plasma_energy_eV": 3.2, "plasma_energy_by_axis_eV": {"a": 2.7, "c": 4.0}, "root_mean_square_fermi_speed_1e6_m_per_s": 0.71, "states_of_both_spins_at_fermi_level_per_eV_per_atom": 0.15, "electron_phonon_coupling_lambda": 0.19, "transport_electron_phonon_coupling": 0.18, "phonon_energy_below_which_half_of_the_transport_coupling_lies_meV": 12, "phonon_energy_below_which_half_of_the_resistivity_at_77K_lies_meV": 9.1}, "measured": ["Measured on PtSi (Pnma): plasma energy 3.69 eV (film, IR ellipsometry).", "Measured on PtSi (Pnma): resistivity 28 μΩ cm.", "Measured on PtSi (phase not stated): resistivity 28 μΩ cm (single crystal, high-purity bulk).", "Measured on PtSi (Pnma): resistivity 35 μΩ cm.", "Measured on PtSi (Pnma): resistivity 30 μΩ cm."], "ground_state": {"method": "r²SCAN", "program": "dft", "energy_above_hull_meV_per_atom": 88, "magnetic_order": "none"}, "notes_on_the_results": {"notes": ["In μΩ cm, the resistivity is 1207 times the transport coupling, λ_tr, over the square of the plasma energy in eV, times 0.93 for how fully 300 K excites the phonons, and times 0.99 for the rest: the current favours the states that scatter least, and the bands change within kT of the Fermi level. The rise with temperature and the value at 77 K are by Ziman's formula, which at 77 K lay 10 to 80% above the full Boltzmann equation in our tests.", "The wire is a square one along c, the best of three directions at right angles, whose walls scatter every electron diffusely. Wires in other directions may differ: in our two tests on cubic metals, they gave up to 7% more in NiAl, and about twice as much in ReO₃.", "The mean free path isn't scaled to the converged plasma energy, and its convergence with the mesh for the Fermi surface wasn't checked. With an eighth of the points on the mesh for the Fermi surface, the resistivity comes out 1% higher, and the wire's differs by under 1%. The full mesh's density of states is within 3% of the converged one. The phonons' own mesh wasn't refined. The phonons were calculated directly at none of the wavevectors that would double the primitive cell, so an instability there could be missed.", "The remaining notes are on the crystal's structure and ground state.", "The crystal lies 88 meV per atom above another structure of this formula, a measured one (COD 2106969) in space group Pnma."]}, "run_times": {"this_property": ["r²SCAN single point, 2 runs (8 atoms): 8 s (81 k-points) and 23 s (648 k-points) on 4 vCPUs (Intel Xeon).", "r²SCAN relaxation (8 atoms, 256 k-points, 2 steps): 16 s on 4 vCPUs (Intel Xeon).", "r²SCAN DFPT electron–phonon coupling with its ground state, Boltzmann resistivity and Eliashberg equations (8 atoms, 6×6×6 k-mesh, 3×3×3 q-mesh, 18×18×18 fine k- and q-mesh): 8.6 min on 60 vCPUs (Intel Xeon).", "Together these used 8.6 vCPU-hours."]}}